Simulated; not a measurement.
{"formula": "In4Se3S", "space_group": "P6_3mc", "property": "quasiparticle band gap", "method": {"name": "G₀W₀ from r²SCAN, without phonons or spin–orbit coupling, but for the values that name the coupling", "program": "dft", "known_error": "In our tests on 16 semiconductors with heavy atoms, none an oxide, G₀W₀ from r²SCAN missed the measured band gap by 0.2 eV on average without spin–orbit coupling, and by 0.13 with it."}, "notes": ["For the gap with spin–orbit coupling, each band edge is moved as the coupling moves it in r²SCAN.", "The DFT code gives the quasiparticle levels, and our own scripts extrapolate them in plane waves and k-points and interpolate them onto a denser mesh of k-points."], "structure": {"cell": {"a": 3.981, "c": 33.458}, "sites": [["In", "2a", 0, 0, 0], ["In", "2a", 0, 0, 0.0834], ["In", "2b", "1/3", "2/3", 0.2467], ["In", "2b", "1/3", "2/3", 0.3299], ["Se", "2a", 0, 0, 0.2083], ["Se", "2a", 0, 0, 0.3684], ["Se", "2b", "1/3", "2/3", 0.9615], ["S", "2b", "1/3", "2/3", 0.1164]], "relaxed_in": "r²SCAN+rVV10", "starting_structure": "a calculated one, made by putting other elements into a structure from the Materials Project or the Crystallography Open Database and relaxing it with the learned potential PET-OMat"}, "values": {"band_gap_eV": 1.52, "gap_type": "direct", "valence_top_at": "Γ", "conduction_bottom_at": "Γ", "least_direct_gap_eV": 1.52, "numerical_error_eV": 0.06, "quasiparticle_weight_at_valence_top": 0.77, "quasiparticle_weight_at_conduction_bottom": 0.8, "gap_between_the_same_states_in_r²SCAN_eV": 0.93, "gap_between_the_same_states_with_bare_exchange_eV": 5.9, "band_gap_with_spin_orbit_eV": 1.51, "least_direct_gap_with_spin_orbit_eV": 1.51}, "ground_state": {"method": "r²SCAN+rVV10", "program": "dft", "energy_above_hull_meV_per_atom": 8, "band_gap_eV": 0.9, "magnetic_order": "none"}, "notes_on_the_results": {"notes": ["G₀W₀ starts from r²SCAN without rVV10, whose gap on this structure is 0.93 eV.", "On 36 k-points, with the screening and the empty bands cut off at 100 eV, G₀W₀'s gap is an unconverged 1.48 eV. Extrapolating the mesh, from 16 and 36 points, changes that by +0.03 eV. Extrapolating the basis, by runs with harder PAW files and cutoffs of up to 260 eV on a coarser mesh, and by a remainder that is fitted to higher cutoffs in small cells, changes it by +0.02 eV. The numerical error is about ±0.06 eV, mostly from the basis.", "Spin–orbit coupling changes r²SCAN's gap by under 0.02 eV."]}, "run_times": {"this_property": ["G₀W₀@r²SCAN quasiparticle energies with their ground state, 2 runs (16 atoms): 39 s (16 k-points, 1,149 bands, 100 eV screening cutoff) and 59 s (4 k-points, 2,348 bands, 165 eV screening cutoff) on 16 vCPUs (AMD EPYC).", "G₀W₀@r²SCAN quasiparticle energies with their ground state, 2 runs (16 atoms): 85 s (36 k-points, 1,149 bands, 100 eV screening cutoff) and 2.2 min (4 k-points, 4,510 bands, 260 eV screening cutoff) on 60 vCPUs (Intel Xeon).", "G₀W₀@r²SCAN quasiparticle energies with their ground state, 2 runs (16 atoms, 4 k-points): 38 s (1,149 bands, 100 eV screening cutoff) and 60 s (1,260 bands, 105 eV screening cutoff) on 4 vCPUs (AMD EPYC).", "r²SCAN+rVV10 single point with band energies, 2 runs (16 atoms, 64 k-points): 17 s (bands at 1 k-point) and 21 s (bands at 7 k-points) on 4 vCPUs (AMD EPYC).", "r²SCAN single point, 2 runs (16 atoms): 11 s (36 k-points) and 40 s (200 k-points) on 4 vCPUs.", "r²SCAN single point with band energies, 2 runs (16 atoms, 64 k-points): 54 s (bands at 52 k-points) and 68 s (bands at 3 k-points) on 4 vCPUs.", "r²SCAN+SOC single point with band energies (16 atoms, 49 k-points, with a search for the band edges over many further k-points): 27 s on 16 vCPUs (AMD EPYC).", "r²SCAN single point with band energies (16 atoms, 64 k-points, bands at 1 k-point): 16 s on 4 vCPUs (AMD EPYC).", "Together these used 4.5 vCPU-hours."]}}